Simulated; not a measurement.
{"formula": "RbNp3O9", "space_group": "Pm", "property": "refractive index and optical absorption", "method": {"name": "r²SCAN by independent particles, moved to HSE06's gap, without excitons, local fields, phonons or spin–orbit coupling", "program": "dft", "known_error": "In our test on PbTe, whose gap spin–orbit coupling nearly closes, this method falsely made it a solar cell of 28% efficiency."}, "notes": ["Spin–orbit coupling, which is left out, splits a partly filled f shell, and may change the gap and this spectrum markedly.", "The onsets share the error of HSE06's gap. We have no test on such magnets, and in our tests on four magnetic dioxides of actinides HSE06 missed the measured gap by 0.3 eV on average.", "The remaining notes are on the crystal's structure and ground state.", "A partly filled 5f shell has several states in r²SCAN, and a calculation can end in one that is up to 0.1 eV per atom above the lowest, with another gap and another ranking of the magnetic orders. An order of the 5f electrons can distort a crystal far more here than it really does: in our tests it strained a cubic one by 3.5%.", "The ground state's moments on neptunium are the spins alone, without the orbital moments that spin–orbit coupling brings. The real moments on neptunium, and their order, may be quite different, or they may vanish.", "r²SCAN puts the filled 5f levels of neptunium too high and the empty ones too low, so the real gap may be much wider than r²SCAN's, as it was by 1.5 to 2 eV in our tests of three dioxides.", "With spin–orbit coupling a gap in r²SCAN is usually too narrow, so it needn't be nearer the real one than the gap without.", "r²SCAN can choose the wrong magnetic order, or give one to a crystal that really has none."], "caution": "Some of these results are doubtful; see the notes after them.", "values": {"refractive_index_at_long_wavelengths": 2.1, "electronic_permittivity": 4.43, "refractive_index_at_589_nm": 2.2, "refractive_index_at_589_nm_by_polarisation": {"perpendicular to the ab plane": 2.13, "along a": 2.2, "along b": 2.28}, "birefringence_at_long_wavelengths": 0.12, "birefringence_at_589_nm": 0.142, "abbe_number": null, "onset_of_direct_absorption_at_1_per_μm_eV": 2.73, "onset_above_band_gap_eV": 0.77, "onset_of_direct_absorption_at_10_per_μm_eV": 3.38, "direct_absorption_at_589_nm_per_μm": 0, "efficiency_of_an_ideal_solar_cell_0.5_μm_thick_by_direct_absorption_percent": 5.7}, "structure": {"cell": {"a": 7.915, "b": 4.148, "c": 7.995, "beta": 118.68}, "sites": [["Rb", "1a", 0, 0, 0], ["Np", "1b", 0.0324, 0.5, 0.5747], ["Np", "1b", 0.5317, 0.5, 0.5735], ["Np", "1b", 0.533, 0.5, 0.0742], ["O", "1a", 0.0312, 0, 0.5804], ["O", "1a", 0.5321, 0, 0.0733], ["O", "1a", 0.5383, 0, 0.5826], ["O", "1b", 0.2277, 0.5, 0.8459], ["O", "1b", 0.2447, 0.5, 0.484], ["O", "1b", 0.4352, 0.5, 0.2502], ["O", "1b", 0.6332, 0.5, 0.8989], ["O", "1b", 0.824, 0.5, 0.6737], ["O", "1b", 0.8339, 0.5, 0.3069]], "relaxed_in": "r²SCAN", "starting_structure": "a calculated one from the Alexandria database"}, "ground_state": {"method": "r²SCAN", "program": "dft", "energy_above_hull_meV_per_atom": 35, "magnetic_order": "ferrimagnetic"}, "notes_on_the_results": {"notes": ["Spin–orbit coupling takes much of r²SCAN's gap, so this spectrum, which lacks it, may be far from the real one.", "Every transition is moved up by 1.81 eV, which makes the least direct gap 2.60 eV, as in HSE06. The band gap in HSE06 is 1.96 eV, and without phonons nothing is absorbed between the two.", "The transition across r²SCAN's least direct gap, at Γ, is forbidden or nearly so: its Kane energy 2|p|²/m is under 0.01 eV. No transition at that point up to 3.0 eV higher has a mean Kane energy of 1 eV.", "The polarisations' onsets lie close together: their spread, from where one reaches 1 per μm to where all do, is 0.04 eV.", "Up to 10 eV, the mean ε₂, smoothed by 0.1 eV, has peaks of 0.81 at 3.4 eV, 4.0 at 5.7 eV and 5.3 at 7.4 eV.", "The mean index rises by 0.1126 from 656 to 486 nm, for an Abbe number of 10.7, which doesn't count, since the crystal absorbs at or near those wavelengths.", "Sunlight (AM1.5G) offers 15.5 mA/cm² above the band gap of 1.96 eV, of which a film 500 nm thick on a mirror, with no reflection at its front, absorbs 3.8 by direct transitions. With only the radiative loss of a perfect absorber with that gap, a film's efficiency would be 5.7%. With so indirect a gap a real film also absorbs with a phonon's help, as silicon does, and could be far more efficient. That is as uncertain as the absorption near the edge.", "The shift exceeds the gap that it corrects, so the strength of the absorption near the edge is uncertain. Where that absorption is strong, the index is uncertain too, even at long wavelengths. In a magnet one shift for all transitions is crude, and those within an ion's own shell, which colour many such crystals, are missing. With Np, spin–orbit coupling could lower the edge by anything from almost nothing to about 1.2 eV, and no value from this spectrum is corrected for that. If p, d or f levels of Np form a band edge, spin–orbit coupling mixes them, which can brighten a weak or forbidden transition, though not one that parity forbids. r²SCAN misplaces the f levels of Np, so the transitions from or to them are unreliable.", "The remaining notes are on the crystal's structure and ground state.", "The crystal's relaxation began in space group P6/mmm with 13 atoms in the primitive cell, and didn't keep that symmetry.", "Against the structure on which the magnetic orders were first compared, the lowest one's relaxation strains the crystal by up to 2.0% and shifts atoms by up to 0.49 Å."]}, "run_times": {"this_property": ["HSE06 single point with band energies, 2 runs (13 atoms, 45 k-points, bands at 7 k-points, spin-polarised): 7.2 to 7.7 min each on 16 vCPUs.", "PBEsol+U single point, 2 runs (13 atoms, 12 k-points, spin-polarised): 17 to 41 s each on 4 vCPUs (Intel Xeon).", "PBEsol+U search for the lowest filling of the orbitals (13 atoms, 12 k-points, spin-polarised, light settings): 95 s on 4 vCPUs (Intel Xeon).", "r²SCAN single point with independent-particle optics, 2 runs (13 atoms, 168 k-points, spin-polarised): 2.6 min (1 k-point for the optics, 55 empty bands) and 14 min (83 empty bands, k·p interpolation between the k-points) on 16 vCPUs.", "Together these used 8.5 vCPU-hours."]}}